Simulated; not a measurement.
{"formula": "C26H24CuN6O6", "space_group": "P-1", "property": "Bader charges", "method": {"name": "r²SCAN+rVV10, with Bader's analysis of the density", "program": "our DFT code", "known_error": "In our tests on over 100 crystals, our DFT code's and VASP's mean charges of an element differed by 0.01 e in the median, and by about 0.3 e at most, in perchlorates, where our DFT code's match a calculation with all the electrons."}, "notes": ["Sites are numbered by element in the order of the structure's list, and are given only where an element's atoms differ by 0.05 e or more.", "A Bader charge is not an oxidation state: in a salt it's usually smaller, and in an alloy it also counts how the atoms share the space.", "Our own script averages the atoms' charges, and gives any maximum of the density on a bond between two like atoms of a non-metal or metalloid to those atoms.", "The remaining notes are on the crystal's structure and ground state.", "r²SCAN binds monovalent Cu in oxides too weakly against divalent Cu and the metal, by about 0.1 eV for each Cu atom in our test against measurement. So it makes Cu₂O unstable against CuO and Cu, though the real one is stable.", "Without a U, the gap in r²SCAN+rVV10 of a compound with moments on an open d shell can be several times too narrow.", "r²SCAN+rVV10 can choose the wrong magnetic order, or give one to a crystal that really has none."], "caution": "The crystal's structure or ground state is in some doubt; see the notes after the results.", "values": {"mean_charges_e": {"N": -1.32, "H": 0.12, "Cu": 1.16, "C": 0.43, "O": -1.24}, "charges_of_unlike_sites_e": {"N1": -1.33, "N2": -1.29, "N3": -1.34, "H1": 0.14, "H2": 0.07, "H3": 0.03, "H4": 0.11, "H5": 0.07, "H6": 0.06, "H7": 0.11, "H8": 0.06, "H9": 0.09, "H10": 0.1, "H11": 0.51, "H12": 0.11, "C1": 0.52, "C2": 1.68, "C3": -0.05, "C4": -0.02, "C5": 0.0, "C6": 0.55, "C7": -0.05, "C8": 0.54, "C9": 0.42, "C10": 1.51, "C11": 0.0, "C12": -0.04, "C13": 0.57, "O1": -1.21, "O2": -1.29, "O3": -1.22}, "mean_basin_volumes_Å3": {"N": 15.1, "H": 6.0, "Cu": 11.0, "C": 9.4, "O": 17.2}}, "structure": {"cell": {"a": 7.943, "b": 8.238, "c": 9.954, "alpha": 77.03, "beta": 71.19, "gamma": 82.76}, "sites": [["N", "2i", 0.1544, 0.0437, 0.1047], ["N", "2i", 0.4101, 0.6429, 0.2849], ["N", "2i", 0.4565, 0.1958, 0.3234], ["H", "2i", 0.0251, 0.0455, 0.6975], ["H", "2i", 0.0282, 0.643, 0.5596], ["H", "2i", 0.0828, 0.4458, 0.13], ["H", "2i", 0.14, 0.0424, 0.4453], ["H", "2i", 0.1518, 0.5949, 0.3093], ["H", "2i", 0.2278, 0.4593, 0.9483], ["H", "2i", 0.2268, 0.7325, 0.6751], ["H", "2i", 0.3026, 0.5108, 0.0809], ["H", "2i", 0.3499, 0.1363, 0.9178], ["H", "2i", 0.3433, 0.2996, 0.7144], ["H", "2i", 0.4193, 0.7721, 0.7443], ["H", "2i", 0.4657, 0.7766, 0.9572], ["Cu", "1a", 0, 0, 0], ["C", "2i", 0.0983, 0.0172, 0.2497], ["C", "2i", 0.1275, 0.6965, 0.0053], ["C", "2i", 0.1861, 0.5161, 0.0436], ["C", "2i", 0.1689, 0.6556, 0.5033], ["C", "2i", 0.1905, 0.0654, 0.3291], ["C", "2i", 0.2386, 0.6277, 0.3628], ["C", "2i", 0.2802, 0.7065, 0.5665], ["C", "2i", 0.3085, 0.1164, 0.0347], ["C", "2i", 0.3514, 0.1426, 0.2562], ["C", "2i", 0.4045, 0.2162, 0.4643], ["C", "2i", 0.4107, 0.1657, 0.105], ["C", "2i", 0.4589, 0.7259, 0.4863], ["C", "2i", 0.4834, 0.31, 0.6529], ["O", "2i", 0.0005, 0.2413, 0.9024], ["O", "2i", 0.2097, 0.7828, 0.8859], ["O", "2i", 0.2542, 0.1899, 0.5472]], "relaxed_in": "r²SCAN+rVV10", "starting_structure": "a measured one from the Crystallography Open Database"}, "ground_state": {"method": "r²SCAN+rVV10", "program": "our DFT code", "energy_above_hull_meV_per_atom": 203, "magnetic_order": "ferromagnetic", "kind_of_order_is_decided_in_this_method": false}, "notes_on_the_results": {"notes": ["The remaining notes are on the crystal's structure and ground state.", "Its volume ends 5% smaller than in the measured structure from which it began. The calculation leaves out thermal and zero-point expansion.", "The magnetic order is undecided, since the lowest states are too close to rank with confidence. The spins lie 7.9 Å or more apart and hardly couple, so they would be paramagnetic at all but the lowest temperatures."]}, "run_times": {"this_property": ["Our DFT code, r²SCAN+rVV10 single point with Bader charges (63 atoms, 80 k-points, spin-polarised): 94 s on 16 vCPUs (AMD EPYC)."]}}